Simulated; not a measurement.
{"formula": "NiRh6Zn", "space_group": "C2/m", "property": "relaxed structure and formation energy", "method": {"name": "r²SCAN", "program": "dft", "known_error": "On magnetic metals in our tests, it missed measured formation enthalpies by 0.08 eV per atom and volumes by 2% on average. Its competing phases and elements may have used any of our builds. Put on one zero, their energies agreed within 0.13 meV per atom in nine of ten, but about one magnetic run in fifty ended in another state."}, "notes": ["A learned potential took the relaxation's first steps, and DFT finished it. No distortion of lower symmetry was looked for, except any that an order of spins or orbitals brings, so the crystal may be unstable against one.", "The hull is built from a list of measured and predicted phases of these elements, in the same method. Most of those were relaxed by a learned potential and then loosely by DFT, which in a few left the potential's cell as it was.", "In our tests the cohesive energies of 22 transition metals missed by 0.4 eV per atom on average, and a compound carries its elements' errors in proportion.", "The states at the Fermi level are averaged over about 0.1 eV.", "A label such as Rh1 counts that element's sites, in the structure's order.", "The formation energy is relative to ferromagnetic fcc Ni, fcc Rh and hcp Zn.", "Our list of phases has no other structure of this formula, so none was compared.", "r²SCAN can give a metal moments that are too large, or that the real one lacks, and can choose the wrong order."], "structure": {"cell": {"a": 8.415, "b": 3.763, "c": 7.534, "beta": 116.61}, "sites": [["Ni", "2a", 0, 0, 0], ["Rh", "4i", 0.25, 0, 0.3737], ["Rh", "4i", 0.2492, 0, 0.8755], ["Rh", "4i", 0.4991, 0, 0.7561], ["Zn", "2c", 0, 0, 0.5]], "relaxed_in": "r²SCAN", "before_relaxation": {"source": "a calculated one from the Alexandria database", "space_group": "C2/m", "cell": {"a": 8.52, "b": 3.807, "c": 7.628, "beta": 116.59}, "sites": [["Ni", "2a", 0, 0, 0], ["Rh", "4i", 0.2497, 0, 0.3734], ["Rh", "4i", 0.2499, 0, 0.8759], ["Rh", "4i", 0.4993, 0, 0.7558], ["Zn", "2c", 0, 0, 0.5]]}}, "values": {"formation_energy_eV_per_atom": -0.087, "energy_above_hull_meV_per_atom": 22, "cohesive_energy_eV_per_atom": 4.93, "band_gap_eV": 0.0, "states_at_fermi_level_per_eV_per_atom": 0.86, "unenhanced_sommerfeld_coefficient_mJ_per_K2_per_mol_of_atoms": 2.03, "density_g_per_cm3": 11.55, "volume_Å3_per_atom": 13.33, "magnetic_order": "ferromagnetic", "kind_of_order_is_decided_in_this_method": true, "net_moment_μB_per_formula_unit": 1.74, "dimensions_of_bonding": 3, "is_polar": false, "nearest_neighbours_Å": {"Ni–Rh": 2.63, "Rh–Rh": 2.63, "Rh–Zn": 2.66}, "neighbours": {"Ni": "12 Rh (4 at 2.63, 4 at 2.65 and 4 at 2.66 Å) [cuboctahedron]", "Rh1": "1 Ni at 2.65 Å, 8 Rh at 2.66 to 2.70 Å and 3 Zn (2 at 2.66 and 1 at 2.67 Å) [cuboctahedron]", "Rh2": "8 Rh (2 at 2.63, 2 at 2.65 and 4 at 2.66 Å), 3 Ni (1 at 2.65 and 2 at 2.66 Å) and 1 Zn at 2.66 Å [cuboctahedron]", "Rh3": "2 Ni at 2.63 Å, 8 Rh at 2.63 to 2.70 Å and 2 Zn at 2.70 Å [cuboctahedron]", "Zn": "12 Rh (6 at 2.66, 2 at 2.67 and 4 at 2.70 Å) [cuboctahedron]"}, "shortest_distances_of_other_pairs_Å": {"Ni–Ni": 3.76, "Zn–Zn": 3.76, "Ni–Zn": 3.77}, "lowest_mixture_of_other_formulas": [{"formula": "Rh", "share_of_atoms": 0.594}, {"formula": "RhZn", "space_group": "Pm-3m", "share_of_atoms": 0.25, "formation_energy_eV_per_atom": -0.436, "structure_is_from": "the Materials Project"}, {"formula": "Ni4Rh", "space_group": "I4/m", "share_of_atoms": 0.156, "formation_energy_eV_per_atom": -0.002, "structure_is_from": "Alexandria"}], "energy_above_that_mixture_meV_per_atom": 22}, "run_times": {"relaxation_and_ground_state": ["The learned potential PET-OMat, first guess at the structure, which DFT may not use (8 atoms): 13 s on 4 vCPUs (AMD EPYC).", "r²SCAN single point, 2 runs (8 atoms): 13 s (450 k-points, light settings) and 14 s (100 k-points, spin-polarised) on 4 vCPUs (AMD EPYC).", "r²SCAN single point, 14 runs (spin-polarised): from 9 s (8 atoms, 450 k-points, light settings) to 2.7 min (32 atoms, 168 k-points, light settings) on 16 vCPUs (AMD EPYC), summing to 7.2 min.", "r²SCAN relaxation, 2 runs (spin-polarised): 23 s (8 atoms, 400 k-points, 5 steps) and 42 s (16 atoms, 507 k-points, 4 steps) on 16 vCPUs (AMD EPYC).", "r²SCAN single point with band energies (8 atoms, 1,014 k-points, bands at 588 k-points, spin-polarised): 40 s on 16 vCPUs (AMD EPYC).", "Together these used 2.4 vCPU-hours."]}}